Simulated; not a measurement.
{"property": "adsorption energy", "adsorbate": "GaMe2(OiPr)", "adsorbate_name": "isopropoxodimethylgallium", "adsorbate_formula": "C5H13GaO", "surface": "α-cristobalite SiO₂(101) with 4.9 single silanols per nm²", "series": ["Adsorption of compounds of Ga on α-cristobalite SiO₂(101) with 4.9 single silanols per nm², changing the ligands", "Adsorption of the compounds MMe2(OiPr) on α-cristobalite SiO₂(101) with 4.9 single silanols per nm², changing the central atom M", "Adsorption of GaMe2(OiPr) on the metals, nitrides and oxides that meet in selective deposition, changing the surface"], "definition": "The energy of the slab with one adsorbate, less those of the relaxed clean slab and the free adsorbate, so that a negative one means binding. It has no zero-point, thermal or spin–orbit term.", "method": "Plane-wave PAW DFT, with a dipole correction and Gaussian smearing of 0.01 eV, extrapolated to none. r²SCAN+rVV10 relaxed the slabs at a cutoff of 570 eV with the Γ point. rev-vdW-DF2, RPBE-D3, HSE06-D3 and ωB97M-V are self-consistent single points on those structures, at 510 eV (570 for ωB97M-V). D3 is the dftd3 library's, with zero damping for RPBE and Becke–Johnson damping for HSE06. The free adsorbate is in a box, at Γ, relaxed from a conformer that the learned potential OrbMol chose. The DFT code's cutoffs are the middle of a smooth edge, and its single points have its search for lower electronic states. The slab's runs have no spin, and that with the adsorbate was tested for a magnetic state.", "slab": "The slab was cut from the bulk crystal, with two sheets of tetrahedra. Its lowest layers are held at the bulk's places, and their cut bonds are capped with H. Its top was annealed with the learned potential PET-MAD-S 1.6, and r²SCAN+rVV10 then chose among several forms. Its cell has 64 O, 32 Si and 16 H, and one adsorbate on one side, which is 0.61 per nm².", "search": "The learned potential PET-MAD with D3 and another learned potential proposed poses from 240 starts and 48 further moves. DFT took a few steps in 10 trials, and went on to relax 5. The search was for the whole molecule, and didn't look for its reactions, whose products may lie much lower. Starts were put in contact, so a barrier may lie between the gas and a structure here.", "known_errors": "Against 14 measured energies of small molecules on hydroxylated silica, r²SCAN+rVV10 failed our check. It missed them by 0.51 eV on average (95% of their mean), mostly binding too strongly, and changes between like cases by 0.30 eV (326%). The other methods' errors in the energies were 83% in rev-vdW-DF2, 78% in RPBE-D3, 101% in HSE06-D3 and 93% in ωB97M-V. All but one of those cases set a powder against the best site of a small patch of glass, which has deep hollows and strained Si. They leave out additions across a Si–O bond, by a rule made after the first results. On quartz, the one crystal, r²SCAN+rVV10's error was 5%. None of those adsorbates had Ga. In 76 adsorptions of molecules on silicon and, less often, its oxide and nitride, mostly weak ones, the mean differences from our values corrected to CCSD(T) were 8% (0.05 eV) for r²SCAN+rVV10, 10% for rev-vdW-DF2, 12% for ωB97M-V, 15% for RPBE-D3 and 17% for HSE06-D3. In 70 random cases, two searches that were at least as thorough as this one differed by over 0.05 eV in five (by up to 1.2 eV, or about 50%), and in a sixth only one of them found a minimum with the molecule whole. So a lower structure is missed in a few per cent or more. In 25 cases, 1.3 to 2 times the area moved the energy by 0.02 eV on average (1%), and 0.19 at most. In 27 cases on nine crystalline faces, a slab half as thick again moved it by 0.01 eV on average (1%) and 0.08 at most, but on rutile TiO₂(110) the thickness moved it by up to 0.3 eV (12%).", "notes": ["The energies count from a single molecule, but its vapour can be largely dimers or larger clusters, from which it would bind less strongly."], "adsorption_energy_eV": {"r²SCAN+rVV10": -1.47, "rev-vdW-DF2": -1.27, "RPBE-D3": -1.13, "HSE06-D3": -1.43, "ωB97M-V": -1.41}, "agreement": "The 5 functionals agree on the sign. They span 0.34 eV, or 23% of r²SCAN+rVV10's value.", "log10_of_the_desorption_rate_per_s": {"about": "Only an estimate, which takes the binding energy for the barrier. Its prefactor of 1e16 per second is assumed, and could be off by two or three powers of ten. Each 0.1 eV of error in the energy is about another, and r²SCAN+rVV10 mostly binds too strongly, so the true rate is probably higher, and may lie outside the range. A reaction may come first.", "150 °C": {"r²SCAN+rVV10": -2, "range_over_the_functionals": [-2, 3]}, "300 °C": {"r²SCAN+rVV10": 3, "range_over_the_functionals": [3, 6]}}, "in_r²SCAN+rVV10": {"geometry": {"about": "A bond here is a distance within 0.4 Å of the sum of two covalent radii, or 0.3 Å with H.", "binding": "Its Ga is bonded to 1 O of the surface. It accepts 2 hydrogen bonds.", "bonds_to_the_surface": {"adsorbate Ga (which had bonds to 2 C and 1 O) to surface O (which had bonds to 1 H and 1 Si)": {"ang": [2.14], "bond_index_ICOBI": [0.33]}}, "hydrogen_bonds_ang": [{"surface O–H···O": 1.63}, {"surface O–H···O": 1.65}], "height_of_its_lowest_C_over_the_outermost_O_ang": 1.21, "its_most_changed_bonds_free_and_adsorbed_ang": {"Ga–O": [[1.794, 1.914]], "C–O": [[1.419, 1.45]]}, "angles_free_and_adsorbed_deg": {"at its bonded Ga": [[111.3, 117.6, 131.1], [108.3, 110.8, 134.5]]}, "largest_move_in_the_slab_but_for_H_ang": {"O": 0.42}, "shortest_distance_to_its_periodic_images_ang": 6.6}, "parts_of_the_energy_eV": {"straining_the_slab": 0.51, "straining_the_adsorbate": 0.46, "joining_the_two_in_those_shapes": -2.44}, "rVV10's_term_within_the_whole_eV": -0.37, "bader_charges_e": {"net_on_the_adsorbate's_atoms": 0.06, "at_its_closest_bonds_before_and_after": {"adsorbate Ga (which had bonds to 2 C and 1 O)": [1.45, 1.52], "surface O (which had bonds to 1 H and 1 Si)": [-1.45, -1.45]}}, "dipole_of_the_free_adsorbate_debye": 1.52, "shift_of_the_vacuum_level_on_adsorption_eV": -0.38, "other_relaxed_structures": [{"binding": "Its Ga is bonded to 1 O of the surface. It accepts 2 hydrogen bonds.", "closest_bonds": ["adsorbate Ga (which had bonds to 2 C and 1 O) to surface O (which had bonds to 1 H and 1 Si), 2.15 Å"], "energy_from_the_same_zero_eV": -1.44}, {"binding": "No atom of it is within bonding distance of the surface. It accepts 1 hydrogen bond.", "energy_from_the_same_zero_eV": -1.11}], "structure": {"about": "In Å, from the slab's nearest atom, with z along the outward normal.", "cell_ang": [[12.857, 0.0, 0.0], [-2.052, 12.692, 0.0], [0.0, 0.0, 32.0]], "adsorbate": ["Ga 2.42 1.05 1.42", "C 2.82 -0.32 2.75", "H 3.90 -0.52 2.76", "H 2.30 -1.25 2.52", "H 2.53 -0.02 3.76", "C 3.20 2.77 0.95", "H 4.28 2.74 0.91", "H 2.82 3.13 0.00", "H 2.91 3.50 1.71", "C 0.07 2.05 3.25", "C -0.24 0.94 2.27", "C -1.73 0.91 1.94", "O 0.54 1.12 1.06", "H 1.12 2.06 3.55", "H -0.16 3.02 2.80", "H -0.53 1.95 4.16", "H 0.03 -0.03 2.70", "H -2.29 0.64 2.83", "H -2.07 1.90 1.63", "H -1.95 0.19 1.15"], "nearest_atoms_of_the_slab": ["H 0.00 0.00 0.00", "H -0.13 2.37 0.24", "O 3.11 -0.11 -0.25", "H -2.91 2.67 -0.30", "O -0.45 -0.74 -0.49", "O -0.69 3.07 -0.22", "H 3.08 -1.08 -0.18", "O 2.13 1.43 -2.08", "O 4.73 1.47 -1.62", "O 0.95 4.71 -1.59", "O 3.46 4.85 -2.32", "O -3.83 2.69 -0.61", "Si 3.42 0.54 -1.74", "Si 1.99 5.47 -2.55", "Si -0.33 3.72 -1.64", "O -3.27 0.61 -2.19", "O 5.84 3.84 -2.17", "O 5.23 5.92 -0.62", "Si 5.01 5.22 -2.07", "Si -0.46 -1.18 -2.02", "Si 5.76 2.29 -2.57", "H 6.14 5.88 -0.28"]}}, "orbital_levels_from_the_vacuum_eV": {"about": "A thin slab's edges differ from a thick crystal's, and may be those of either face. An empty level within 1.2 eV of the vacuum is left out.", "r²SCAN+rVV10": {"clean_slab_over_the_whole_zone": {"highest_filled": -8.31, "lowest_empty": -1.59}, "free_adsorbate": {"highest_filled": -6.25}, "with_the_adsorbate_on_the_mesh": {"highest_filled": -6.53, "lowest_empty": -1.22, "shares_of_those_on_the_adsorbate": [0.92, 0.1]}}, "HSE06": {"clean_slab_over_the_whole_zone": {"highest_filled": -9.17, "lowest_empty": -1.4}, "free_adsorbate": {"highest_filled": -7.04}, "with_the_adsorbate_on_the_mesh": {"highest_filled": -7.19, "shares_of_those_on_the_adsorbate": [0.94]}}}, "runs_below": "They are those on the slab with its adsorbate, and any that ran out of memory. The references' had like inputs, and are left out with their warnings. The first steps were stopped after six on purpose, which the DFT code can call a failure.", "run_times": ["run in the DFT code that needed more memory, 4 runs: 39 to 179 s each on 8 vCPUs (AMD EPYC, Intel Xeon).", "relaxations with a learned potential, and not DFT (132 atoms): 59 s on one shared H100.", "search for poses with the learned potential PET-MAD-S 1.6.0 and D3 (132 atoms): 1,877 s on 16 vCPUs (AMD EPYC).", "r²SCAN+rVV10 first steps from several poses in the DFT code, 3 runs (132 atoms): 282 to 594 s each on 8 vCPUs (AMD EPYC, Intel Xeon).", "r²SCAN+rVV10 relaxation, 5 runs (132 atoms): 87 to 380 s each on 8 vCPUs (AMD EPYC, Intel Xeon).", "r²SCAN+rVV10 single point, 3 runs (132 atoms): 57 to 134 s each on 16 vCPUs (AMD EPYC).", "rev-vdW-DF2 and RPBE single points (132 atoms): 57 s on 8 vCPUs (AMD EPYC).", "HSE06 single point (132 atoms): 20 s on one H200.", "ωB97M-V single point (132 atoms): 22 s on one H200."]}